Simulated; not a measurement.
{"formula": "SrV3O7", "space_group": "Pnma", "property": "Bader charges", "method": {"name": "r²SCAN+U (U = 1 eV on V), with Bader's analysis of the density", "program": "our DFT code", "known_error": "In our tests on over 100 crystals, our DFT code's and VASP's mean charges of an element differed by 0.01 e in the median, and by about 0.3 e at most, in perchlorates, where our DFT code's match a calculation with all the electrons."}, "notes": ["Sites are numbered by element in the order of the structure's list, and are given only where an element's atoms differ by 0.05 e or more.", "A Bader charge is not an oxidation state: in a salt it's usually smaller, and in an alloy it also counts how the atoms share the space.", "Our own script averages the atoms' charges, and gives any maximum of the density on a bond between two like atoms of a non-metal or metalloid to those atoms.", "The remaining notes are on the crystal's structure and ground state.", "r²SCAN+U can choose the wrong magnetic order, or give one to a crystal that really has none.", "A U can give moments to a compound with one d electron that really has none, as it does the metal SrVO₃, and VO₂, whose ions really pair."], "structure": {"cell": {"a": 10.918, "b": 10.471, "c": 5.28}, "sites": [["Sr", "4c", 0.0726, 0.25, 0.2207], ["V", "4c", 0.293, 0.25, 0.7261], ["V", "8d", 0.1897, 0.5177, 0.7312], ["O", "4c", 0.4417, 0.25, 0.7178], ["O", "8d", 0.0455, 0.5516, 0.7415], ["O", "8d", 0.2273, 0.1201, 0.4923], ["O", "8d", 0.2315, 0.1203, 0.9653]], "relaxed_in": "r²SCAN+U (U = 1 eV on V)", "starting_structure": "a calculated one from the Materials Project"}, "values": {"mean_charges_e": {"Sr": 1.69, "V": 2.1, "O": -1.14}, "charges_of_unlike_sites_e": {"O1": -0.98, "O2": -0.97, "O3": -1.27, "O4": -1.27}, "mean_basin_volumes_Å3": {"Sr": 17.1, "V": 8.1, "O": 15.7}}, "ground_state": {"method": "r²SCAN+U", "program": "our DFT code", "energy_above_hull_meV_per_atom": 10, "magnetic_order": "antiferromagnetic"}, "run_times": {"this_property": ["Our DFT code, r²SCAN+U single point with Bader charges (44 atoms, 72 k-points, spin-polarised): 90 s on 16 vCPUs (AMD EPYC)."]}}